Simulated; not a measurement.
{"material": "amorphous SiO₂/largely crystalline HfO₂ with an oxide layer of 50% Nb and 50% Zr, at 10.9×10¹⁴ cations/cm²", "family": "thinner and thicker dipole layers between amorphous silica and largely crystalline hafnia", "design": {"dopant": "Zr", "codopant": "Nb", "share": 50, "cations": 12}, "added_cations_1e14_per_cm2": {"Nb": 5.44, "Zr": 5.44}, "method": "Learned potentials made this structure. NEP89 quenched the two films, and PET-MAD relaxed them, and then, with every mass set to 25 u, melted the middle of the stack at 5000 K, held it at 3200 K for 4.5 ps, cooled it to 1400 K in 9 ps and then to 100 K, and relaxed it. r²SCAN at 500 eV (PAW, Γ point, dipole correction) then relaxed it for up to 12 steps, towards 0.12 eV/Å. Atoms tagged 0 stayed where the potentials put them, and those tagged 2 moved as one body. The undoped stacks' and crystalline oxides' values were calculated beforehand in the DFT code, with the same PAW files. A threshold shift is the vacuum step of a blank, which is the same stack with a layer of HfO₂, less this stack's. The blank's layer has as many cations as this one. What HSE06 adds to the blank is taken from a blank with eight. No cell was tested for whether bonds still join the silica to the hafnia.", "check_against_measurements": "At this dose the method failed its check. With La, Al and Y, mean shifts from the blank were 0.37 V off, where predicting no shift gives 0.29, though the three came out in the measured order. From the stack with no layer, which wasn't the check's zero, they were 0.20 V off. The measured values were interpolated or scaled from other doses, and the other elements and quantities are unchecked at this one. No measured shift was compared for Nb. No measured shift was compared for Zr.", "limits": "There is no silicon channel, gate metal or fixed charge, and the layer was put at the interface by hand. The potentials have no explicit long-range electrostatics. PET-MAD's energies favour large dipoles more than r²SCAN's do, so it probably exaggerates differences between layers. The slab's free faces can set its gap. The melt's height is fixed by an assumed volume for each oxide, which the added thickness mostly repeats.", "note": "This is one small glass. Its step scatters from glass to glass by 0.6 to 1.2 V, depending on the layer, so only the mean of many is a prediction. A state's shares are as the DFT code divides it among the atoms, and another division would give other shares.", "zero_of_the_shifts": "The blank only adds HfO₂ to HfO₂, which should shift nothing, yet its vacuum step lies 0.41 ± 0.05 V from that of the stack with no layer, for an unknown cause. So the zero of these shifts is unsure by about that much, and those from the blank were mostly more negative than the measured ones. This layer's mean shift is negative from the blank and positive from the stack with no layer, so the calculation doesn't show which way it moves a threshold.", "threshold_shift_of_all_cells_V": {"mean": -0.252, "standard_error": 0.07, "cells": 127, "mean_from_the_stack_with_no_layer": 0.148}, "r2SCAN": {"vacuum_step_hafnia_less_silica_eV": -0.973, "slab_gap_eV": 3.268, "highest_filled_state_shares": {"Si": 0.0, "O": 0.95, "Hf": 0.03, "Zr": 0.02, "Nb": 0.0}, "lowest_empty_state_shares": {"Si": 0.0, "O": 0.34, "Hf": 0.04, "Zr": 0.07, "Nb": 0.55}, "threshold_shift_V": -0.714, "largest_force_left_eV_per_angstrom": 0.111, "dopants": {"Nb": {"effective_coordination_number": 4.52, "oxygen_bond_angstrom": 1.901, "share_of_its_oxygens_on_Si": 0.12, "share_of_its_oxygens_on_Hf": 0.33}, "Zr": {"effective_coordination_number": 5.44, "oxygen_bond_angstrom": 2.097, "share_of_its_oxygens_on_Si": 0.17, "share_of_its_oxygens_on_Hf": 0.47}}, "Si_O_Si_bridges": 45, "oxygens_on_one_Si": 6, "O_O_bonds": 0}, "structure_from_the_learned_potentials": {"cell_angstrom": [10.5, 10.5, 31.0], "elements": "Si O Si O O O O O O Si O O O O Si Si O Si O Si O O O O Si O Si Si O O Si O O Si Si Si O O O Si O Si O O O Si Si Si Si O O O O O O O O O O O Si Si O O Si O O Si O O O O Hf O O O O O O O O O O O Hf Hf Hf O Hf O O O O O Hf Hf O O Hf O Hf O O O Hf O O O O Hf Hf O O Hf O O O O Hf Hf O O Hf Hf O O Hf O O Hf O O O Hf Hf O O O Hf O Hf O Hf O Zr O O O O O O O O Zr Zr O Zr Nb O O O Nb Nb O O O O O Nb O O O O O Nb Zr O O Zr O Nb O O", "tags": "111010101100101011100001100001100000100110101101111001101110001000011100111121222112111212221112212122221211222122212111211211122111122112212222111111111111111111111111111111111111111", "positions_angstrom": [[5.505, 9.693, 13.492], [10.264, 1.079, 10.261], [3.016, 9.091, 11.639], [9.895, 1.526, 6.216], [6.103, 3.347, 12.342], [2.95, 8.216, 5.494], [4.185, 9.036, 12.75], [3.954, 6.67, 8.919], [8.562, 2.083, 12.134], [9.841, 1.127, 11.837], [7.539, 0.433, 5.448], [5.524, 9.154, 5.419], [1.943, 7.845, 11.656], [8.316, 4.594, 7.86], [7.954, 9.528, 11.486], [4.426, 3.384, 8.742], [3.457, 2.309, 12.614], [7.228, 4.54, 9.022], [1.98, 2.283, 10.526], [0.412, 2.685, 6.759], [1.203, 8.597, 7.405], [1.874, 0.763, 8.384], [1.94, 2.366, 6.343], [10.476, 6.094, 11.556], [6.785, 7.059, 10.807], [10.326, 4.081, 6.194], [7.068, 9.426, 5.889], [8.041, 10.284, 8.489], [0.317, 2.795, 8.388], [5.862, 8.055, 9.904], [2.115, 1.576, 12.002], [9.375, 7.399, 7.44], [2.1, 6.208, 6.988], [9.219, 7.242, 5.822], [4.06, 9.236, 6.149], [2.875, 1.327, 7.194], [0.62, 1.723, 12.67], [3.12, 4.274, 8.414], [8.546, 5.795, 5.497], [7.657, 3.339, 11.744], [8.089, 7.937, 11.252], [1.636, 7.568, 6.216], [6.143, 6.432, 12.136], [5.764, 4.244, 8.389], [7.607, 3.428, 10.146], [4.469, 3.454, 11.993], [8.265, 1.59, 6.325], [4.452, 8.19, 9.135], [0.914, 7.068, 10.656], [4.469, 3.294, 10.388], [7.699, 10.244, 10.043], [0.289, 7.352, 5.289], [3.415, 0.221, 6.15], [7.292, 5.942, 9.776], [3.548, 9.089, 10.117], [9.588, 9.929, 8.153], [4.264, 7.413, 17.613], [6.663, 9.813, 12.373], [9.306, 10.132, 12.167], [7.849, 1.303, 7.903], [10.303, 8.498, 8.203], [2.657, 5.803, 8.463], [1.57, 6.019, 9.622], [7.112, 9.356, 7.521], [8.732, 4.411, 6.316], [4.313, 8.902, 7.7], [8.168, 8.371, 5.288], [0.974, 1.707, 9.383], [2.259, 10.49, 11.838], [0.064, 8.113, 9.758], [4.19, 2.051, 7.839], [7.878, 3.098, 5.823], [4.065, 9.888, 20.538], [7.477, 0.692, 21.846], [9.125, 5.968, 19.951], [6.018, 6.043, 20.116], [0.67, 4.247, 25.711], [3.964, 3.21, 21.514], [4.172, 4.247, 25.711], [0.671, 9.496, 25.712], [9.423, 1.838, 23.702], [4.278, 0.67, 22.106], [0.553, 0.165, 18.212], [7.671, 9.495, 25.711], [7.764, 9.866, 20.301], [4.404, 4.766, 20.229], [5.963, 7.386, 21.612], [4.173, 9.495, 25.711], [2.359, 7.185, 21.542], [5.922, 9.813, 23.892], [5.92, 1.84, 23.702], [9.423, 9.812, 23.891], [7.792, 8.42, 21.765], [5.281, 0.981, 19.802], [10.053, 2.003, 18.257], [2.421, 8.345, 25.282], [4.168, 7.055, 25.649], [4.09, 8.408, 21.87], [9.422, 3.096, 25.284], [3.128, 3.596, 15.42], [4.172, 5.68, 24.181], [7.674, 4.246, 25.712], [7.674, 7.054, 25.652], [4.173, 1.806, 25.659], [9.495, 7.165, 21.554], [2.421, 4.564, 23.893], [5.9, 8.982, 20.128], [2.531, 8.696, 19.743], [9.423, 4.56, 23.889], [5.922, 3.095, 25.285], [9.423, 8.344, 25.283], [0.562, 6.991, 18.628], [0.672, 7.054, 25.656], [4.173, 0.433, 24.186], [2.416, 7.091, 23.698], [4.155, 5.915, 22.042], [0.673, 1.805, 25.657], [6.022, 3.462, 20.046], [7.669, 4.588, 20.363], [1.742, 0.347, 16.423], [2.424, 1.843, 23.704], [6.057, 2.326, 16.974], [9.42, 2.176, 21.57], [2.422, 3.097, 25.286], [2.451, 0.73, 20.22], [0.626, 8.453, 21.473], [2.216, 2.148, 21.672], [5.923, 4.563, 23.894], [5.923, 7.088, 23.7], [5.857, 2.124, 21.584], [3.857, 3.973, 18.527], [0.604, 3.212, 21.677], [0.662, 0.654, 22.046], [7.673, 0.43, 24.184], [0.671, 5.682, 24.182], [2.088, 7.259, 14.519], [1.886, 8.618, 16.857], [7.672, 1.804, 25.654], [0.673, 0.433, 24.185], [5.929, 3.636, 14.993], [7.674, 5.68, 24.182], [9.425, 7.088, 23.7], [5.922, 8.345, 25.282], [2.423, 9.816, 23.894], [4.32, 1.905, 15.265], [2.802, 0.753, 14.805], [5.407, 0.655, 14.14], [0.835, 2.105, 16.566], [8.955, 3.113, 19.72], [9.512, 0.692, 20.119], [8.761, 2.769, 16.748], [7.67, 3.235, 21.943], [7.939, 5.194, 15.082], [6.232, 5.256, 13.809], [0.778, 10.022, 20.172], [7.148, 7.689, 17.262], [2.998, 5.485, 14.729], [5.822, 0.812, 17.982], [7.519, 0.3, 18.392], [5.941, 8.652, 14.659], [2.269, 5.636, 16.823], [2.292, 7.096, 18.132], [0.601, 8.096, 15.344], [7.696, 5.904, 22.066], [1.059, 3.07, 18.901], [7.628, 5.053, 17.924], [3.456, 1.498, 17.184], [9.87, 7.274, 16.476], [7.4, 3.922, 16.442], [0.382, 9.882, 15.145], [0.858, 4.888, 13.98], [4.95, 6.264, 15.156], [9.84, 7.306, 13.912], [9.138, 8.551, 19.568], [9.881, 5.621, 13.267], [2.372, 3.435, 17.428], [5.228, 9.847, 16.989], [8.236, 4.627, 12.573], [8.937, 7.002, 18.206], [4.118, 4.748, 12.952], [5.566, 7.942, 16.424], [0.703, 6.035, 22.07], [2.852, 6.15, 19.811]]}, "structure_after_r2SCAN": {"cell_angstrom": [10.5, 10.5, 31.0], "elements": "Si O Si O O O O O O Si O O O O Si Si O Si O Si O O O O Si O Si Si O O Si O O Si Si Si O O O Si O Si O O O Si Si Si Si O O O O O O O O O O O Si Si O O Si O O Si O O O O Hf O O O O O O O O O O O Hf Hf Hf O Hf O O O O O Hf Hf O O Hf O Hf O O O Hf O O O O Hf Hf O O Hf O O O O Hf Hf O O Hf Hf O O Hf O O Hf O O O Hf Hf O O O Hf O Hf O Hf O Zr O O O O O O O O Zr Zr O Zr Nb O O O Nb Nb O O O O O Nb O O O O O Nb Zr O O Zr O Nb O O", "tags": "111010101100101011100001100001100000100110101101111001101110001000011100111121222112111212221112212122221211222122212111211211122111122112212222111111111111111111111111111111111111111", "positions_angstrom": [[5.378, 9.533, 13.493], [10.188, 1.054, 10.224], [2.913, 8.999, 11.601], [9.895, 1.526, 6.216], [5.955, 3.2, 12.309], [2.95, 8.216, 5.494], [4.088, 8.908, 12.686], [3.954, 6.67, 8.919], [8.402, 1.936, 12.087], [9.73, 1.043, 11.797], [7.539, 0.433, 5.448], [5.524, 9.154, 5.419], [1.883, 7.727, 11.627], [8.316, 4.594, 7.86], [7.853, 9.467, 11.488], [4.426, 3.384, 8.742], [3.388, 2.131, 12.624], [7.225, 4.52, 9.02], [1.899, 2.213, 10.589], [0.412, 2.685, 6.759], [1.203, 8.597, 7.405], [1.874, 0.763, 8.384], [1.94, 2.366, 6.343], [10.321, 6.049, 11.343], [6.702, 7.008, 10.802], [10.326, 4.081, 6.194], [7.068, 9.426, 5.889], [8.041, 10.284, 8.489], [0.317, 2.795, 8.388], [5.818, 8.052, 9.917], [1.986, 1.441, 12.05], [9.375, 7.399, 7.44], [2.1, 6.208, 6.988], [9.219, 7.242, 5.822], [4.06, 9.236, 6.149], [2.875, 1.327, 7.194], [0.48, 1.629, 12.664], [3.12, 4.274, 8.414], [8.546, 5.795, 5.497], [7.498, 3.201, 11.722], [7.995, 7.877, 11.272], [1.636, 7.568, 6.216], [6.011, 6.342, 12.086], [5.764, 4.244, 8.389], [7.537, 3.376, 10.13], [4.331, 3.318, 11.944], [8.265, 1.59, 6.325], [4.421, 8.191, 9.133], [0.855, 7.032, 10.588], [4.4, 3.158, 10.35], [7.637, 10.197, 10.035], [0.289, 7.352, 5.289], [3.415, 0.221, 6.15], [7.27, 5.919, 9.774], [3.458, 9.052, 10.084], [9.588, 9.929, 8.153], [3.65, 7.056, 17.41], [6.58, 9.74, 12.419], [9.235, 10.038, 12.123], [7.849, 1.303, 7.903], [10.303, 8.498, 8.203], [2.657, 5.803, 8.463], [1.531, 5.999, 9.569], [7.112, 9.356, 7.521], [8.732, 4.411, 6.316], [4.313, 8.902, 7.7], [8.168, 8.371, 5.288], [0.938, 1.681, 9.389], [2.109, 10.369, 11.793], [0.049, 8.146, 9.752], [4.19, 2.051, 7.839], [7.878, 3.098, 5.823], [3.376, 9.501, 20.351], [6.782, 0.292, 21.61], [8.474, 5.658, 19.785], [5.337, 5.678, 19.929], [-0.033, 3.83, 25.512], [3.276, 2.813, 21.273], [3.469, 3.83, 25.512], [-0.032, 9.079, 25.513], [8.72, 1.42, 23.503], [3.563, 0.278, 21.914], [-0.006, -0.036, 17.981], [6.969, 9.078, 25.512], [7.084, 9.494, 20.056], [3.748, 4.393, 20.02], [5.288, 7.007, 21.416], [3.47, 9.078, 25.512], [1.677, 6.75, 21.362], [5.22, 9.396, 23.693], [5.217, 1.422, 23.503], [8.72, 9.395, 23.692], [7.131, 8.036, 21.521], [4.544, 0.636, 19.625], [9.523, 1.789, 18.05], [1.718, 7.928, 25.083], [3.466, 6.638, 25.45], [3.37, 8.01, 21.66], [8.72, 2.679, 25.085], [2.639, 3.41, 15.212], [3.469, 5.263, 23.982], [6.971, 3.829, 25.513], [6.971, 6.637, 25.453], [3.47, 1.388, 25.459], [8.835, 6.805, 21.383], [1.719, 4.147, 23.694], [5.209, 8.614, 19.98], [1.869, 8.33, 19.455], [8.72, 4.143, 23.69], [5.219, 2.678, 25.086], [8.72, 7.927, 25.084], [-0.054, 6.54, 18.299], [-0.031, 6.637, 25.457], [3.47, 0.016, 23.987], [1.713, 6.674, 23.499], [3.463, 5.506, 21.848], [-0.03, 1.388, 25.458], [5.374, 3.091, 19.861], [7.029, 4.227, 20.164], [1.264, 0.176, 16.2], [1.721, 1.426, 23.504], [5.494, 2.042, 16.762], [8.745, 1.776, 21.37], [1.719, 2.68, 25.087], [1.754, 0.331, 20.018], [-0.008, 8.043, 21.207], [1.56, 1.722, 21.482], [5.22, 4.146, 23.694], [5.22, 6.671, 23.501], [5.178, 1.749, 21.389], [3.335, 3.712, 18.242], [-0.055, 2.78, 21.47], [-0.05, 0.227, 21.83], [6.97, 0.013, 23.985], [-0.031, 5.265, 23.983], [1.534, 7.068, 14.405], [1.308, 8.4, 16.717], [6.969, 1.387, 25.455], [-0.029, 0.016, 23.986], [5.384, 3.497, 14.849], [6.971, 5.262, 23.983], [8.722, 6.671, 23.501], [5.219, 7.928, 25.082], [1.72, 9.399, 23.695], [3.877, 1.756, 15.05], [2.352, 0.595, 14.57], [5.13, 0.459, 14.174], [0.336, 1.901, 16.331], [8.359, 2.784, 19.539], [8.825, 0.34, 19.87], [8.214, 2.504, 16.58], [7.001, 2.837, 21.74], [7.341, 5.032, 15.142], [5.826, 5.208, 13.782], [0.054, 9.663, 19.924], [6.496, 7.4, 17.303], [2.504, 5.326, 14.599], [5.052, 0.565, 17.794], [6.711, -0.067, 18.212], [5.724, 8.447, 14.65], [1.706, 5.383, 16.585], [1.703, 6.869, 17.98], [0.035, 7.962, 15.205], [7.006, 5.517, 21.872], [0.483, 2.92, 18.654], [6.997, 4.708, 17.854], [2.971, 1.255, 16.979], [9.176, 7.362, 16.322], [6.805, 3.63, 16.339], [-0.079, 9.736, 14.908], [0.617, 4.634, 13.72], [4.448, 6.15, 15.0], [9.369, 7.035, 13.797], [8.562, 8.247, 19.345], [9.704, 5.471, 12.981], [1.797, 3.285, 17.176], [4.48, 9.528, 16.867], [8.087, 4.472, 12.556], [8.342, 6.687, 18.016], [3.873, 4.635, 12.775], [5.01, 7.71, 16.331], [0.015, 5.632, 21.88], [2.196, 5.784, 19.61]]}, "run_times": ["melt and quench of 2 cells with the learned potential PET-MAD, 64 runs (183 atoms): 2,606 to 5,944 s each on 4 vCPUs (AMD EPYC, Intel Xeon).", "r²SCAN relaxation, 127 runs (183 atoms): 111 to 763 s each on 16 vCPUs (AMD EPYC, Intel Xeon).", "HSE06 single point, 4 runs (183 atoms): 611 to 882 s each on 16 vCPUs (AMD EPYC, Intel Xeon)."]}